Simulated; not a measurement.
{"formula": "NaLi2CoF6", "space_group": "P1", "property": "altermagnetism and spin splitting", "method": {"name": "r²SCAN+U (U = 2.3 eV on Co)", "program": "dft", "known_error": "Its classing of a given order agreed with a second analysis for all 137 antiferromagnets in our tests, so it is as sure as the calculated order and structure."}, "notes": ["These values belong to the calculated collinear order, which may well not be the real one, and another order would have others.", "The remaining notes are on the crystal's structure and ground state.", "In our tests on five chlorides and bromides, the gap in r²SCAN with a U was up to 1.5 eV too narrow. We have tested no fluoride, whose gap may be several eV too narrow.", "r²SCAN+U can choose the wrong magnetic order, or give one to a crystal that really has none.", "With a U, an order of the d orbitals can distort a crystal far more than it really does."], "caution": "The crystal's structure or ground state is in some doubt; see the notes after the results.", "structure": {"cell": {"a": 5.079, "b": 5.154, "c": 5.51, "alpha": 62.84, "beta": 63.99, "gamma": 60.79}, "sites": [["Na", "1a", 0, 0, 0], ["Li", "1a", 0.2177, 0.186, 0.3775], ["Li", "1a", 0.7181, 0.7233, 0.8537], ["Co", "1a", 0.5075, 0.5097, 0.4662], ["F", "1a", 0.1205, 0.7692, 0.6705], ["F", "1a", 0.3178, 0.5557, 0.2151], ["F", "1a", 0.4302, 0.1179, 0.671], ["F", "1a", 0.5633, 0.9, 0.1956], ["F", "1a", 0.7455, 0.4436, 0.681], ["F", "1a", 0.8997, 0.3223, 0.2093]], "relaxed_in": "r²SCAN+U (U = 2.3 eV on Co)", "starting_structure": "a calculated one from the Alexandria database"}, "values": {"is_altermagnet": false, "largest_spin_moment_within_a_sphere_μB": 3.13}, "ground_state": {"method": "r²SCAN+U", "program": "dft", "energy_above_hull_meV_per_atom": 20, "magnetic_order": "antiferromagnetic", "kind_of_order_is_decided_in_this_method": false}, "notes_on_the_results": {"notes": ["In the calculated order, spins are parallel out to 5.18 Å, and opposed in all of the Co–Co pairs at 5.51 Å and in all at 5.57 Å. The real crystal's pattern can be another.", "It isn't an altermagnet, since a translation takes one spin's atoms to the other's, which makes the two spins' bands the same at every k-point. None of the orders that were searched is one.", "The remaining notes are on the crystal's structure and ground state.", "The crystal's relaxation began in space group R3 with 10 atoms in the primitive cell, and didn't keep that symmetry.", "The magnetic order is undecided, since the lowest states are too close to rank with confidence."]}}